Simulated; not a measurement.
{"formula": "ScHfSb2", "space_group": "R-3m", "property": "relaxed structure and formation energy", "method": {"name": "r²SCAN", "program": "dft", "known_error": "On compounds other than oxides and halides in our tests, it missed measured formation enthalpies by 0.06 eV per atom and volumes by 1.6% on average. Its competing phases and elements may have used any of our builds. Put on one zero, their energies agreed within 0.13 meV per atom in nine of ten, but about one magnetic run in fifty ended in another state."}, "notes": ["A learned potential took the relaxation's first steps, and DFT finished it. No distortion of lower symmetry was looked for, except any that an order of spins or orbitals brings, so the crystal may be unstable against one.", "The values with spin–orbit coupling rest on a further run, with no atom moved. All the others leave it out.", "The hull is built from a list of measured and predicted phases of these elements, in the same method. Most of those were relaxed by a learned potential and then loosely by DFT, which in a few left the potential's cell as it was.", "In our tests the cohesive energies of 22 transition metals missed by 0.4 eV per atom on average, and a compound carries its elements' errors in proportion.", "The states at the Fermi level are averaged over about 0.1 eV.", "The formation energy is relative to hcp Sc (ferromagnetic in r²SCAN, unlike the real metal; the moments lower that metal by about 40 meV per Sc atom), hcp Hf and rhombohedral Sb.", "Our list of phases has no other structure of this formula, so none was compared."], "structure": {"cell": {"a": 4.111, "c": 20.312}, "sites": [["Sc", "3a", 0, 0, 0], ["Hf", "3b", 0, 0, 0.5], ["Sb", "6c", 0, 0, 0.2494]], "relaxed_in": "r²SCAN", "before_relaxation": {"source": "a calculated one from the Alexandria database", "space_group": "R-3m", "cell": {"a": 4.112, "c": 20.408}, "sites": [["Sc", "3a", 0, 0, 0], ["Hf", "3b", 0, 0, 0.5], ["Sb", "6c", 0, 0, 0.2496]]}}, "values": {"formation_energy_eV_per_atom": -0.805, "energy_above_hull_meV_per_atom": 68, "cohesive_energy_eV_per_atom": 4.67, "band_gap_eV": 0.0, "states_at_fermi_level_per_eV_per_atom": 0.5, "unenhanced_sommerfeld_coefficient_mJ_per_K2_per_mol_of_atoms": 1.17, "density_g_per_cm3": 7.83, "volume_Å3_per_atom": 24.77, "magnetic_order": "none", "formation_energy_with_spin_orbit_eV_per_atom": -0.805, "band_gap_with_spin_orbit_eV": 0.0, "states_at_fermi_level_with_spin_orbit_per_eV_per_atom": 0.51, "dimensions_of_bonding": 3, "is_polar": false, "nearest_neighbours_Å": {"Hf–Sb": 2.91, "Sc–Sb": 2.92}, "neighbours": {"Sc": "6 Sb at 2.92 Å [octahedron]", "Hf": "6 Sb at 2.91 Å [octahedron]", "Sb": "3 Hf at 2.91 Å and 3 Sc at 2.92 Å"}, "lowest_mixture_of_other_formulas": [{"formula": "HfSb", "space_group": "Cmcm", "share_of_atoms": 0.5, "formation_energy_eV_per_atom": -0.624, "structure_is_from": "the Materials Project"}, {"formula": "ScSb", "space_group": "Fm-3m", "share_of_atoms": 0.5, "formation_energy_eV_per_atom": -1.121, "structure_is_from": "the Materials Project"}], "energy_above_that_mixture_meV_per_atom": 68}, "notes_on_the_results": {"notes": ["No lower state came from starting with parallel or opposed spins."]}, "run_times": {"relaxation_and_ground_state": ["The learned potential PET-MAD, first guess at the structure, which DFT may not use (4 atoms): 10 s on 4 vCPUs (AMD EPYC).", "r²SCAN single point, 6 runs: from 6 s (4 atoms, 392 k-points, spin-polarised, light settings) to 16 s (8 atoms, 196 k-points, spin-polarised, light settings) on 4 vCPUs, summing to 56 s.", "r²SCAN single point, 2 runs (8 atoms, 196 k-points, spin-polarised, light settings): 10 s each on 16 vCPUs (AMD EPYC).", "r²SCAN relaxation (4 atoms, 500 k-points, 4 steps): 13 s on 4 vCPUs (AMD EPYC).", "r²SCAN relaxation (4 atoms, 2,048 k-points, 4 steps): 11 s on 16 vCPUs (AMD EPYC).", "r²SCAN single point with band energies (4 atoms, 500 k-points, bands at 213 k-points): 10 s on 4 vCPUs (AMD EPYC).", "r²SCAN single point with density of states (4 atoms, 1,372 k-points): 21 s on 4 vCPUs (AMD EPYC).", "r²SCAN+SOC single point with density of states (4 atoms, 1,372 k-points): 14 s on 16 vCPUs (AMD EPYC).", "Together these used 19 vCPU-minutes."]}}